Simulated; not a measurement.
{"formula": "In4Sn3O12", "space_group": "P1", "property": "surface energy and band edges", "of": {"face": "(1 1 2)", "terminations": ["6 O, with 6 O at 0.53 Å and In3Sn3 at 0.89 Å beneath it as cut", "6 O, with 6 O at 0.49 Å and In5Sn at 0.87 Å beneath it as cut"]}, "method": {"name": "r²SCAN on a slab", "program": "dft"}, "notes": ["The cut breaks 10.2 In–O (2.11 to 2.37 Å) and 5.1 Sn–O (2.05 to 2.32 Å) bonds per nm², for the two new faces together.", "The slab's two sides differ, so its energy and stress are their means, and any pair of numbers is in the order of the terminations.", "The slab is bare and stoichiometric. A learned potential (PET-OMat) chose its cut.", "The values leave out spin–orbit coupling.", "The remaining notes are on the crystal's structure and ground state.", "The gap of an oxide of Zn, Cd, In or tetravalent Sn in r²SCAN is often half the real one."], "caution": "Some of these results are doubtful; see the notes after them.", "structure": {"cell": {"a": 6.214, "b": 6.28, "c": 12.418, "alpha": 99.69, "beta": 99.26, "gamma": 99.4}, "sites": [["In", "1a", 0, 0, 0], ["In", "1a", 0.0014, 0.0001, 0.5053], ["In", "1a", 0.0874, 0.2599, 0.2806], ["In", "1a", 0.2528, 0.5538, 0.0445], ["In", "1a", 0.5366, 0.1795, 0.6495], ["In", "1a", 0.7051, 0.4706, 0.9129], ["In", "1a", 0.7098, 0.4728, 0.4164], ["In", "1a", 0.79, 0.7312, 0.6952], ["Sn", "1a", 0.0821, 0.2639, 0.7804], ["Sn", "1a", 0.2546, 0.5438, 0.5466], ["Sn", "1a", 0.3961, 0.8681, 0.8461], ["Sn", "1a", 0.3989, 0.8659, 0.3477], ["Sn", "1a", 0.5314, 0.1893, 0.147], ["Sn", "1a", 0.7909, 0.7311, 0.1917], ["O", "1a", 0.0806, 0.9118, 0.2917], ["O", "1a", 0.0861, 0.9382, 0.8072], ["O", "1a", 0.2168, 0.2991, 0.6443], ["O", "1a", 0.2191, 0.2773, 0.1373], ["O", "1a", 0.2939, 0.5526, 0.8727], ["O", "1a", 0.2999, 0.5591, 0.3832], ["O", "1a", 0.3417, 0.9788, 0.5006], ["O", "1a", 0.3511, 0.9564, 0.01], ["O", "1a", 0.4379, 0.7722, 0.684], ["O", "1a", 0.4612, 0.7522, 0.1928], ["O", "1a", 0.4808, 0.1815, 0.8179], ["O", "1a", 0.4924, 0.1754, 0.3099], ["O", "1a", 0.5633, 0.452, 0.5561], ["O", "1a", 0.5738, 0.4406, 0.0571], ["O", "1a", 0.7076, 0.8056, 0.8861], ["O", "1a", 0.7156, 0.8106, 0.3901], ["O", "1a", 0.7977, 0.0399, 0.1412], ["O", "1a", 0.808, 0.4504, 0.2523], ["O", "1a", 0.8265, 0.0466, 0.6458], ["O", "1a", 0.8275, 0.4453, 0.7567], ["O", "1a", 0.9671, 0.6919, 0.0608], ["O", "1a", 0.9795, 0.2852, 0.9337], ["O", "1a", 0.9858, 0.6834, 0.5573], ["O", "1a", 0.9874, 0.2875, 0.4392]], "relaxed_in": "r²SCAN", "starting_structure": "a calculated one from the Materials Project", "slab": {"atoms": 228, "thickness_A": 17.7, "surface_cell": {"a": 9.53, "b": 16.45, "gamma": 90.6}}}, "values": {"mean_surface_energy_J_per_m2": null, "ionisation_energy_eV": null, "electron_affinity_eV": null}, "ground_state": {"method": "r²SCAN", "program": "dft", "energy_above_hull_meV_per_atom": 39, "magnetic_order": "none"}, "notes_on_the_results": {"notes": ["As cut, the slab has an electric field inside, from a polar cut or from charge that passes between its sides, and it wasn't relaxed. Another termination of this face needn't have one. Such a field tilts a slab's levels, and makes its energy depend on its thickness. So its figures are unreliable, and none is given as a value."], "on_the_method": {"known_error": "None applies, since it gives no value."}}, "run_times": {"this_property": ["The learned potential PET-OMat, first guess at the structure, which DFT may not use (38 atoms): 19 s on 4 vCPUs (AMD EPYC).", "The learned potential PET-OMat, screening and relaxations of candidate slabs, 7 runs: from 10 s (at most 128 atoms) to 15 min (at most 128 atoms, 12 faces) on 16 vCPUs, summing to 37 min.", "r²SCAN single point, 32 runs: from 14 s (38 atoms, 32 k-points) to 10 min (152 atoms, 45 k-points, cell with vacuum) on 16 vCPUs (AMD EPYC), summing to 78 min.", "r²SCAN single point (228 atoms, 27 k-points, cell with vacuum): 12 min on 32 vCPUs (AMD EPYC).", "r²SCAN relaxation in a fixed cell, 6 runs (cell with vacuum, 6 steps): from 37 s (76 atoms, 6 k-points) to 4.8 min (228 atoms, 4 k-points) on 16 vCPUs (AMD EPYC), summing to 13 min.", "r²SCAN single point with band energies, 5 runs: from 13 s (38 atoms, 18 k-points, bands at 1 k-point) to 12 min (228 atoms, 10 k-points, bands at 11 k-points, cell with vacuum) on 16 vCPUs (AMD EPYC), summing to 17 min.", "HSE06 single point with band energies (38 atoms, 24 k-points, bands at 2 k-points): 57 s on 32 vCPUs (AMD EPYC).", "HSE06 single point, 3 runs (cell with vacuum): from 46 s (76 atoms, 2 k-points) to 8.6 min (152 atoms, 3 k-points) on 16 vCPUs (AMD EPYC), summing to 10 min.", "Together these used 48 vCPU-hours.", "These runs were for 8 cuts of its faces together."]}}